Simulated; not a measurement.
{"formula": "Ca4PtAg3", "space_group": "P4/mmm", "property": "Bader charges", "method": {"name": "r²SCAN, with Bader's analysis of the density", "program": "our DFT code", "known_error": "In our tests on over 100 crystals, our DFT code's and VASP's mean charges of an element differed by 0.01 e in the median, and by about 0.3 e at most, in perchlorates, where our DFT code's match a calculation with all the electrons."}, "notes": ["Sites are numbered by element in the order of the structure's list, and are given only where an element's atoms differ by 0.05 e or more.", "A Bader charge is not an oxidation state: in a salt it's usually smaller, and in an alloy it also counts how the atoms share the space.", "Our own script averages the atoms' charges, and gives any maximum of the density on a bond between two like atoms of a non-metal or metalloid to those atoms.", "Electrons between the atoms, as in an electride, count as an atom's unless the density has a maximum there.", "The values leave out spin–orbit coupling."], "caution": "The crystal's structure or ground state is in some doubt; see the notes after the results.", "values": {"mean_charges_e": {"Ca": 1.34, "Pt": -1.66, "Ag": -1.24}, "charges_of_unlike_sites_e": {"Ag1": -1.33, "Ag2": -1.2}, "mean_basin_volumes_Å3": {"Ca": 14.4, "Pt": 32.6, "Ag": 33.5}}, "structure": {"cell": {"a": 3.618, "c": 14.575}, "sites": [["Ca", "2g", 0, 0, 0.1117], ["Ca", "2g", 0, 0, 0.3713], ["Pt", "1c", 0.5, 0.5, 0], ["Ag", "1d", 0.5, 0.5, 0.5], ["Ag", "2h", 0.5, 0.5, 0.2423]], "relaxed_in": "r²SCAN", "starting_structure": "a calculated one from the Alexandria database"}, "ground_state": {"method": "r²SCAN", "program": "our DFT code", "energy_above_hull_meV_per_atom": 35, "magnetic_order": "none"}, "notes_on_the_results": {"notes": ["The remaining notes are on the crystal's structure and ground state.", "Another structure of this formula, one built by analogy with a form of Pr₄PtAg₃, in space group Pm, lies 35 meV per atom below the crystal."]}, "run_times": {"this_property": ["Our DFT code, r²SCAN single point with Bader charges (8 atoms, 484 k-points): 19 s on 4 vCPUs (AMD EPYC)."]}}